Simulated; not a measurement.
{"formula": "Mn3Pt12Sb", "space_group": "P4/mmm", "property": "altermagnetism and spin splitting", "method": {"name": "r²SCAN", "program": "dft", "known_error": "Its classing of a given order agreed with a second analysis for all 137 antiferromagnets in our tests, so it is as sure as the calculated order and structure."}, "notes": ["These values belong to the calculated collinear order, which may well not be the real one, and another order would have others.", "The values leave out spin–orbit coupling.", "The remaining notes are on the crystal's structure and ground state.", "r²SCAN can give a metal moments that are too large, or that the real one lacks, and can choose the wrong order."], "caution": "The crystal's structure or ground state is in some doubt; see the notes after the results.", "values": {"is_altermagnet": false, "largest_spin_moment_within_a_sphere_μB": 4.12}, "structure": {"cell": {"a": 3.94, "c": 15.841}, "sites": [["Mn", "1a", 0, 0, 0], ["Mn", "2g", 0, 0, 0.2432], ["Pt", "1c", 0.5, 0.5, 0], ["Pt", "1d", 0.5, 0.5, 0.5], ["Pt", "2h", 0.5, 0.5, 0.2452], ["Pt", "4i", 0, 0.5, 0.1221], ["Pt", "4i", 0, 0.5, 0.3672], ["Sb", "1b", 0, 0, 0.5]], "relaxed_in": "r²SCAN", "starting_structure": "a calculated one from the Alexandria database"}, "ground_state": {"method": "r²SCAN", "program": "dft", "energy_above_hull_meV_per_atom": 24, "magnetic_order": "antiferromagnetic", "kind_of_order_is_decided_in_this_method": false}, "notes_on_the_results": {"notes": ["In the calculated order, spins are parallel out to 7.88 Å, and opposed in all of the Mn2–Mn2 pairs at 8.14 Å and in none at 8.65 Å. An element's sites are numbered as they come in the structure. The real crystal's pattern can be another.", "It isn't an altermagnet, since a translation takes one spin's atoms to the other's, which makes the two spins' bands the same at every k-point. None of the orders that were searched is one.", "The remaining notes are on the crystal's structure and ground state.", "The magnetic order is undecided, since the lowest states are too close to rank with confidence."]}}